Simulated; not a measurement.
{"formula": "La2Rh3Si5", "space_group": "Ibam", "property": "phonon spectrum", "method": {"name": "harmonic phonons by finite displacements in r²SCAN", "program": "The DFT code for the forces and phonopy 4.13 for the interpolation, with our own scripts for the force constants and sums", "known_error": "In our tests on crystals that r²SCAN makes metals without moments, the entropy at 298 K was typically 2% from the measured one and at worst 13% too low (13 crystals), the highest optical frequency at Γ, without any longitudinal shift, typically 4% and at worst 14% (14), and the zone's boundary wasn't tested."}, "notes": ["The force constants are from frozen waves at 5 distinct wavevectors, on a superlattice that is at least 11 Å across.", "The electrons are smeared by 0.15 eV, which weakens any anomaly that comes from the Fermi surface.", "The sums over the modes are given whether or not the crystal survives to each temperature, and leave out anharmonicity, thermal expansion and the electrons' part.", "The k-points can move a metal's low modes far: in our tests a denser mesh raised one by half in one metal, and made a large imaginary one real in another.", "An instability that the Fermi surface causes between the calculated wavevectors could be missed, as could a weak one to a uniform strain.", "The Debye temperature is that of a Debye spectrum with the same mean frequency, and can lie far from the usual one, which rests on the sound waves.", "The dispersion's lines are in the reciprocal axes of the conventional cell, and run from Γ up to the wave that doubles the primitive cell. A point with * is interpolated, which is least sure for the lowest branches, and can make a real mode imaginary.", "Wavevectors q are in the reciprocal axes of the conventional cell. After ≡ comes the shortest equivalent one."], "structure": {"cell": {"a": 10.027, "b": 11.903, "c": 5.866}, "sites": [["La", "8j", 0.2327, 0.3697, 0], ["Rh", "4a", 0, 0, 0.25], ["Rh", "8j", 0.1101, 0.6384, 0], ["Si", "4b", 0.5, 0, 0.25], ["Si", "8g", 0, 0.2261, 0.25], ["Si", "8j", 0.1492, 0.1075, 0]], "relaxed_in": "r²SCAN", "starting_structure": "a calculated one from the Materials Project"}, "values": {"has_imaginary_modes": false, "highest_frequency_cm-1": 369, "optical_frequencies_at_gamma_cm-1": [78, 86, 92, 99, 100, 108, 109, 112, 116, 124, 126, 127, 129, 129, 130, 133, 135, 136, 141, 142, 144, 145, 146, 149, 159, 173, 193, 210, 215, 217, 217, 244, 251, 252, 254, 257, 282, 283, 284, 292, 293, 297, 299, 300, 302, 303, 304, 312, 320, 320, 321, 326, 333, 345, 348, 350, 369], "frequencies_at_zone_boundary_cm-1": {"q = (1/2, 1/2, 0)": [57, 57, 59, 63, 87, 90, 98, 98, 109, 111, 112, 114, 116, 123, 125, 126, 127, 132, 132, 135, 135, 137, 141, 144, 146, 147, 150, 157, 171, 189, 210, 215, 218, 219, 244, 249, 249, 254, 258, 280, 280, 286, 292, 293, 298, 299, 299, 300, 300, 307, 310, 317, 320, 321, 323, 336, 345, 347, 348, 367], "q = (0, 0, 1) ≡ (0, 1, 0)": [69, 74, 79, 88, 91, 95, 99, 104, 106, 108, 108, 118, 120, 122, 122, 123, 126, 128, 130, 133, 139, 141, 142, 143, 146, 149, 150, 155, 172, 190, 205, 213, 217, 219, 244, 246, 250, 253, 254, 277, 281, 286, 289, 294, 294, 294, 298, 304, 306, 309, 315, 316, 318, 319, 328, 337, 347, 350, 351, 363], "q = (0, 1/2, 1/2)": [72, 72, 85, 85, 94, 94, 110, 110, 114, 114, 116, 116, 123, 123, 129, 129, 130, 130, 133, 133, 136, 136, 142, 142, 154, 154, 157, 157, 165, 165, 215, 215, 222, 222, 250, 250, 257, 257, 271, 271, 284, 284, 293, 293, 299, 299, 305, 305, 305, 305, 312, 312, 317, 317, 323, 323, 350, 350, 362, 362], "q = (1/2, 0, 1/2)": [74, 74, 86, 86, 98, 98, 102, 102, 114, 114, 116, 116, 119, 119, 124, 124, 135, 135, 136, 136, 139, 139, 146, 146, 152, 152, 156, 156, 164, 164, 218, 218, 219, 219, 253, 253, 255, 255, 272, 272, 284, 284, 294, 294, 297, 297, 306, 306, 306, 306, 313, 313, 317, 317, 322, 322, 350, 350, 362, 362]}, "dispersion_cm-1": {"(ζ, 0, 0)": {"ζ = 0": [0, 0, 0, 78, 86, 92, 99, 100, 108, 109, 112, 116, 124, 126, 127, 129, 129, 130, 133, 135, 136, 141, 142, 144, 145, 146, 149, 159, 173, 193, 210, 215, 217, 217, 244, 251, 252, 254, 257, 282, 283, 284, 292, 293, 297, 299, 300, 302, 303, 303, 312, 320, 320, 321, 326, 333, 345, 348, 350, 369], "ζ = 1/2*": [40, 59, 72, 78, 83, 88, 92, 97, 104, 105, 113, 115, 115, 123, 125, 128, 128, 129, 134, 135, 138, 142, 143, 144, 147, 148, 150, 153, 171, 189, 207, 216, 218, 219, 243, 249, 251, 253, 255, 280, 282, 285, 291, 293, 297, 298, 298, 299, 301, 306, 312, 319, 319, 321, 326, 334, 345, 347, 349, 366], "ζ = 1": [69, 74, 79, 88, 91, 95, 99, 104, 106, 108, 108, 118, 120, 122, 122, 123, 126, 128, 130, 133, 139, 141, 142, 143, 146, 149, 150, 155, 172, 190, 205, 213, 217, 219, 244, 246, 250, 253, 254, 277, 281, 286, 289, 294, 294, 294, 298, 304, 306, 309, 315, 316, 318, 319, 328, 337, 347, 350, 351, 363]}, "(0, ζ, 0)": {"ζ = 0": [0, 0, 0, 78, 86, 92, 99, 100, 108, 109, 112, 116, 124, 126, 127, 129, 129, 130, 133, 135, 136, 141, 142, 144, 145, 146, 149, 159, 173, 193, 210, 215, 217, 217, 244, 251, 252, 254, 257, 282, 283, 284, 292, 293, 297, 299, 300, 302, 303, 303, 312, 320, 320, 321, 326, 333, 345, 348, 350, 369], "ζ = 1/2*": [48, 49, 72, 74, 81, 93, 102, 103, 104, 109, 112, 114, 118, 120, 127, 129, 130, 132, 132, 135, 137, 138, 140, 145, 146, 148, 149, 158, 172, 191, 211, 213, 217, 218, 245, 248, 249, 255, 258, 279, 280, 287, 293, 293, 295, 297, 298, 302, 305, 308, 312, 317, 320, 320, 324, 337, 347, 347, 350, 367], "ζ = 1": [69, 74, 79, 88, 91, 95, 99, 104, 106, 108, 108, 118, 120, 122, 122, 123, 126, 128, 130, 133, 139, 141, 142, 143, 146, 149, 150, 155, 172, 190, 205, 213, 217, 219, 244, 246, 250, 253, 254, 277, 281, 286, 289, 294, 294, 294, 298, 304, 306, 309, 315, 316, 318, 319, 328, 337, 347, 350, 351, 363]}, "(0, 0, ζ)": {"ζ = 0": [0, 0, 0, 78, 86, 92, 99, 100, 108, 109, 112, 116, 124, 126, 127, 129, 129, 130, 133, 135, 136, 141, 142, 144, 145, 146, 149, 159, 173, 193, 210, 215, 217, 217, 244, 251, 252, 254, 257, 282, 283, 284, 292, 293, 297, 299, 300, 302, 303, 303, 312, 320, 320, 321, 326, 333, 345, 348, 350, 369], "ζ = 1/2*": [70, 76, 86, 89, 93, 99, 107, 110, 112, 113, 114, 117, 120, 121, 121, 128, 130, 131, 132, 134, 135, 138, 145, 146, 149, 155, 159, 160, 164, 165, 212, 219, 221, 222, 248, 253, 255, 256, 271, 272, 283, 285, 292, 296, 297, 300, 305, 305, 306, 308, 311, 312, 316, 318, 319, 326, 349, 353, 359, 364], "ζ = 1": [69, 74, 79, 88, 91, 95, 99, 104, 106, 108, 108, 118, 120, 122, 122, 123, 126, 128, 130, 133, 139, 141, 142, 143, 146, 149, 150, 155, 172, 190, 205, 213, 217, 219, 244, 246, 250, 253, 254, 277, 281, 286, 289, 294, 294, 294, 298, 304, 306, 309, 315, 316, 318, 319, 328, 337, 347, 350, 351, 363]}}, "density_of_states": {"bin_width_cm-1": 20, "percent_of_modes": [0, 0, 1, 3, 7, 10, 15, 10, 2, 1, 6, 1, 8, 2, 11, 13, 4, 5, 2]}, "mean_frequency_cm-1": 206, "mean_frequency_by_element_cm-1": {"La": 123, "Rh": 148, "Si": 274}, "debye_temperature_of_the_mean_frequency_K": 395, "widest_gap_cm-1": 21, "branch_groups": [{"branches": 30, "range_cm-1": [0, 193], "kinetic_energy_percent": {"Rh": 52, "La": 38}}, {"branches": 4, "range_cm-1": [205, 222], "kinetic_energy_percent": {"Si": 87}}, {"branches": 22, "range_cm-1": [243, 337], "kinetic_energy_percent": {"Si": 90}}, {"branches": 4, "range_cm-1": [345, 369], "kinetic_energy_percent": {"Si": 96}}], "zero_point_energy_meV_per_atom": 38.3, "vibrational_free_energy_meV_per_atom": {"50 K": 38, "100 K": 35, "200 K": 20, "298 K": -5, "600 K": -125, "1000 K": -343}, "vibrational_entropy_J_per_K_mol_atoms": {"50 K": 2.3, "100 K": 8.6, "200 K": 20.5, "298 K": 29.1, "600 K": 45.7, "1000 K": 58.2}, "isochoric_heat_capacity_J_per_K_mol_atoms": {"50 K": 5.4, "100 K": 13.2, "200 K": 20.4, "298 K": 22.7, "600 K": 24.3, "1000 K": 24.7}, "isochoric_specific_heat_at_298_K_J_per_g_K": 0.312, "mean_on_site_force_constant_N_per_m": {"La": 139, "Rh": 155, "Si": 132}, "rms_displacement_along_one_axis_at_298_K_Å": {"La": 0.07, "Rh": 0.073, "Si": 0.08}, "rms_displacement_along_one_axis_at_0_K_Å": {"La": 0.033, "Rh": 0.036, "Si": 0.05}, "rms_displacement_by_axis_at_298_K_Å": {"La": {"a": 0.069, "b": 0.068, "c": 0.072}, "Rh": {"a": 0.071, "b": 0.069, "c": 0.079}, "Si": {"a": 0.075, "b": 0.082, "c": 0.082}}}, "ground_state": {"method": "r²SCAN", "program": "dft", "energy_above_hull_meV_per_atom": 0, "magnetic_order": "none"}, "notes_on_the_results": {"notes": ["The zone's boundary is listed only where a wave doubles the cell. The softest mode there has 44% of its kinetic energy on Rh, 41% on La and 15% on Si, and moves the atoms mostly along c. Rh moves furthest."]}, "run_times": {"this_property": ["r²SCAN single point, 79 runs: from 37 s (20 atoms, 360 k-points) to 7.9 min (40 atoms, 180 k-points) on 16 vCPUs, summing to 3.8 h.", "phonopy, phonon spectrum and thermal properties from given force constants (20 atoms): 2 s on 4 vCPUs (AMD EPYC).", "phonopy, phonon density of states from given force constants (20 atoms): 1 s on 4 vCPUs (AMD EPYC).", "phonopy, phonon dispersion from given force constants (20 atoms): 1 s on 4 vCPUs (AMD EPYC).", "Together these used 61 vCPU-hours."]}}